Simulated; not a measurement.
{"material": "amorphous SiO₂/largely crystalline HfO₂ with an oxide layer of Mg", "family": "dipole layers between amorphous silica and largely crystalline hafnia", "design": {"dopant": "Mg", "codopant": null, "share": 50}, "added_cations_1e14_per_cm2": {"Mg": 7.26}, "method": "Learned potentials made this structure. NEP89 quenched the two films, and PET-MAD relaxed them, and then, with every mass set to 25 u, melted the middle of the stack at 5000 K, held it at 3200 K for 4.5 ps, cooled it to 1400 K in 9 ps and then to 100 K, and relaxed it. r²SCAN at 500 eV (PAW, Γ point, dipole correction) then relaxed it for up to 12 steps, towards 0.12 eV/Å. Atoms tagged 0 stayed where the potentials put them, and those tagged 2 moved as one body. A threshold shift is the vacuum step of a blank, which is the same stack with a layer of HfO₂, less this stack's.", "check_against_measurements": "This method missed its check: for six elements, differences between mean shifts were 0.32 V off, where 0.25 was allowed and predicting no change gives 0.44. That supports a large change's direction, and not its size. The other quantities are unchecked.", "limits": "There is no silicon channel, gate metal or fixed charge, and the layer was put at the interface by hand. The potentials have no explicit long-range electrostatics. PET-MAD's energies favour large dipoles more than r²SCAN's do, so it probably exaggerates differences between layers. The slab's free faces can set its gap.", "note": "This is one small glass. Its step scatters by about 0.8 V from glass to glass, so only the mean of many is a prediction. A state's shares are as the DFT code divides it among the atoms, and another division would give other shares.", "caution": "Some of these results are doubtful; see the notes after them.", "zero_of_the_shifts": "The blank only adds HfO₂ to HfO₂, which should shift nothing, yet its vacuum step lies 0.26 ± 0.05 V from that of the stack with no layer, for an unknown cause. So the zero of these shifts is unsure by about that much, and those from the blank were mostly more negative than the measured ones.", "threshold_shift_of_all_cells_V": {"mean": -0.404, "standard_error": 0.085, "cells": 128, "mean_from_the_stack_with_no_layer": -0.139}, "r2SCAN": {"vacuum_step_hafnia_less_silica_eV": -0.793, "slab_gap_eV": 3.373, "highest_filled_state_shares": {"O": 0.95, "Si": 0.02, "Hf": 0.01, "Mg": 0.01}, "lowest_empty_state_shares": {"O": 0.53, "Si": 0.46, "Hf": 0.0, "Mg": 0.01}, "threshold_shift_V": -0.092, "largest_force_left_eV_per_angstrom": 0.078, "dopants": {"Mg": {"effective_coordination_number": 4.28, "oxygen_bond_angstrom": 2.021, "share_of_its_oxygens_on_Si": 0.58, "share_of_its_oxygens_on_Hf": 0.58}}, "Si_O_Si_bridges": 40, "oxygens_on_one_Si": 15, "O_O_bonds": 0}, "structure_from_the_learned_potentials": {"cell_angstrom": [10.5, 10.5, 28.0], "elements": "O Si O O O O Si O O O Si O O Si O O Si Si Si O O Si O O O Si Si O Si O O O Si O O Si Si O O Si O Si O Si O O O O Si Si O O Si O O Si O O Si O O O O O O O Si O O O Si O O O Hf O O O O O Hf O O Hf O O Hf O O O Hf O O O Hf O O O Hf O Hf O O O O O O O O O O O Hf O O Hf Hf Hf O O Hf O O Hf Hf Hf Hf Hf Hf Hf O O O Hf Hf Hf O O O O O O Hf O Mg Mg Mg Mg O Mg O O O O Mg Mg O Mg O O", "tags": "0100100010110011011101001011001101001001100010000001001000010111011011111122122211121122122121122121112221121222221121222221212221111111211112121111111111111111", "positions_angstrom": [[7.891, 5.193, 6.438], [9.326, 1.868, 10.588], [6.822, 0.282, 8.168], [1.609, 0.13, 8.119], [1.942, 1.402, 10.346], [0.536, 1.276, 5.997], [8.693, 3.921, 7.103], [8.406, 7.182, 8.14], [3.097, 9.256, 11.711], [0.491, 7.145, 8.032], [8.797, 4.709, 10.208], [7.825, 1.733, 9.987], [2.058, 3.404, 5.489], [9.74, 7.282, 9.078], [7.268, 4.945, 10.704], [6.943, 8.885, 10.145], [4.563, 2.6, 8.377], [2.325, 7.844, 11.869], [0.94, 2.264, 15.452], [9.476, 3.461, 11.063], [5.439, 8.671, 7.872], [6.804, 8.549, 11.764], [3.94, 5.146, 5.35], [1.858, 6.798, 5.759], [9.894, 8.593, 9.958], [4.308, 0.776, 6.048], [5.885, 5.568, 11.29], [0.947, 8.247, 12.704], [6.03, 9.64, 9.022], [7.02, 7.79, 5.966], [5.458, 1.628, 14.301], [4.028, 1.214, 11.881], [7.302, 1.797, 8.434], [8.12, 8.74, 12.671], [4.41, 7.724, 5.604], [0.564, 7.515, 6.436], [5.226, 0.4, 15.229], [9.622, 7.086, 5.808], [4.414, 2.258, 5.3], [3.101, 2.279, 11.081], [9.867, 0.961, 11.803], [1.221, 1.483, 8.921], [6.127, 2.892, 8.475], [3.434, 6.524, 6.086], [5.124, 4.578, 12.285], [3.928, 3.719, 7.422], [5.436, 10.142, 5.691], [4.317, 1.161, 7.64], [8.194, 6.815, 6.559], [3.628, 3.622, 5.834], [8.135, 2.38, 7.15], [3.7, 4.335, 14.769], [0.884, 2.815, 6.418], [3.536, 6.479, 7.696], [10.15, 1.556, 9.226], [1.424, 10.497, 6.497], [8.848, 4.271, 8.663], [2.868, 0.084, 5.76], [5.616, 8.594, 6.255], [9.685, 6.05, 10.203], [0.703, 9.109, 6.178], [6.211, 7.033, 11.887], [2.318, 3.328, 11.995], [4.775, 10.197, 9.891], [10.112, 3.799, 6.329], [3.957, 2.873, 9.838], [3.616, 6.599, 9.281], [1.507, 2.741, 7.934], [4.859, 5.906, 9.949], [5.627, 9.566, 12.31], [4.383, 10.191, 11.482], [2.518, 7.307, 10.159], [0.136, 6.143, 15.222], [8.161, 9.115, 17.581], [10.175, 0.708, 21.171], [8.428, 10.092, 20.884], [10.197, 0.96, 18.982], [6.676, 9.77, 22.696], [8.426, 7.368, 20.692], [8.423, 2.118, 20.684], [1.093, 7.744, 14.966], [8.598, 6.361, 16.987], [6.619, 7.015, 15.296], [4.924, 8.622, 22.273], [10.156, 6.179, 19.027], [8.598, 3.839, 16.876], [1.424, 8.624, 22.277], [1.424, 4.845, 20.886], [6.54, 9.942, 15.359], [4.924, 10.093, 20.881], [8.424, 3.369, 22.27], [3.281, 3.379, 18.015], [8.425, 4.843, 20.884], [3.004, 7.046, 15.516], [8.56, 7.499, 18.628], [3.176, 2.077, 22.64], [3.179, 7.328, 22.649], [6.509, 3.466, 18.232], [6.675, 5.957, 21.175], [3.089, 0.889, 18.877], [1.399, 2.347, 18.47], [10.306, 8.704, 18.707], [4.922, 4.845, 20.885], [6.671, 7.329, 22.644], [6.674, 2.077, 22.638], [3.179, 6.136, 19.131], [4.976, 0.966, 16.891], [4.921, 7.369, 20.689], [6.877, 4.02, 14.983], [4.922, 2.118, 20.684], [10.171, 2.076, 22.643], [1.424, 10.094, 20.884], [3.174, 0.708, 21.169], [1.421, 7.371, 20.694], [3.172, 8.641, 18.879], [8.413, 2.442, 18.467], [8.426, 8.621, 22.275], [3.114, 5.069, 16.456], [3.173, 9.77, 22.697], [1.421, 2.121, 20.687], [4.923, 3.369, 22.27], [10.176, 9.768, 22.7], [10.172, 7.326, 22.652], [1.492, 7.542, 18.627], [10.174, 5.959, 21.178], [10.212, 5.089, 17.116], [1.423, 3.372, 22.272], [6.676, 0.706, 21.169], [3.173, 5.96, 21.177], [9.99, 10.065, 17.209], [9.908, 8.995, 15.413], [1.23, 3.629, 16.392], [6.662, 0.974, 19.044], [6.878, 5.356, 16.397], [4.797, 7.203, 18.623], [4.973, 2.292, 18.53], [6.674, 4.518, 22.698], [6.709, 6.554, 19.005], [1.559, 8.972, 16.868], [10.017, 2.423, 14.653], [4.934, 5.76, 17.09], [10.174, 4.517, 22.7], [3.346, 9.941, 17.35], [3.172, 4.518, 22.7], [9.856, 9.27, 11.754], [3.205, 4.814, 12.938], [0.664, 2.169, 12.876], [4.86, 7.952, 15.433], [1.504, 6.043, 17.327], [6.716, 10.317, 17.37], [8.459, 1.159, 16.911], [3.935, 9.865, 15.272], [0.993, 1.176, 16.757], [10.305, 3.526, 18.648], [7.915, 8.544, 14.833], [8.223, 2.595, 15.378], [2.963, 6.648, 12.65], [5.329, 3.481, 13.991], [5.099, 8.774, 17.383], [1.942, 1.843, 14.318]]}, "structure_after_r2SCAN": {"cell_angstrom": [10.5, 10.5, 28.0], "elements": "O Si O O O O Si O O O Si O O Si O O Si Si Si O O Si O O O Si Si O Si O O O Si O O Si Si O O Si O Si O Si O O O O Si Si O O Si O O Si O O Si O O O O O O O Si O O O Si O O O Hf O O O O O Hf O O Hf O O Hf O O O Hf O O O Hf O O O Hf O Hf O O O O O O O O O O O Hf O O Hf Hf Hf O O Hf O O Hf Hf Hf Hf Hf Hf Hf O O O Hf Hf Hf O O O O O O Hf O Mg Mg Mg Mg O Mg O O O O Mg Mg O Mg O O", "tags": "0100100010110011011101001011001101001001100010000001001000010111011011111122122211121122122121122121112221121222221121222221212221111111211112121111111111111111", "positions_angstrom": [[7.891, 5.193, 6.438], [9.32, 1.847, 10.53], [6.822, 0.282, 8.168], [1.609, 0.13, 8.119], [1.896, 1.463, 10.38], [0.536, 1.276, 5.997], [8.693, 3.921, 7.103], [8.406, 7.182, 8.14], [3.248, 9.216, 11.66], [0.491, 7.145, 8.032], [8.892, 4.716, 10.203], [7.808, 1.766, 9.985], [2.058, 3.404, 5.489], [9.74, 7.282, 9.078], [7.394, 4.998, 10.744], [6.962, 8.87, 10.091], [4.563, 2.6, 8.377], [2.346, 7.893, 11.762], [1.244, 2.353, 14.995], [9.574, 3.436, 11.014], [5.439, 8.671, 7.872], [6.88, 8.591, 11.712], [3.94, 5.146, 5.35], [1.858, 6.798, 5.759], [9.86, 8.633, 9.876], [4.308, 0.776, 6.048], [5.988, 5.649, 11.204], [0.949, 8.341, 12.408], [6.03, 9.64, 9.022], [7.02, 7.79, 5.966], [6.009, 1.704, 13.854], [4.041, 1.26, 11.848], [7.302, 1.797, 8.434], [8.234, 8.734, 12.531], [4.41, 7.724, 5.604], [0.564, 7.515, 6.436], [5.641, 0.464, 14.742], [9.622, 7.086, 5.808], [4.414, 2.258, 5.3], [3.11, 2.336, 11.063], [9.857, 0.949, 11.73], [1.221, 1.483, 8.921], [6.127, 2.892, 8.475], [3.434, 6.524, 6.086], [5.106, 4.668, 12.083], [3.928, 3.719, 7.422], [5.436, 10.142, 5.691], [4.317, 1.161, 7.64], [8.194, 6.815, 6.559], [3.628, 3.622, 5.834], [8.135, 2.38, 7.15], [3.967, 4.33, 14.564], [0.884, 2.815, 6.418], [3.536, 6.479, 7.696], [10.134, 1.533, 9.165], [1.424, 10.497, 6.497], [8.848, 4.271, 8.663], [2.868, 0.084, 5.76], [5.616, 8.594, 6.255], [9.792, 6.042, 10.18], [0.703, 9.109, 6.178], [6.212, 7.104, 11.865], [2.349, 3.533, 11.788], [4.805, 10.259, 9.87], [10.112, 3.799, 6.329], [3.962, 2.872, 9.814], [3.736, 6.594, 9.247], [1.507, 2.741, 7.934], [5.068, 5.998, 9.808], [5.74, 9.656, 12.253], [4.451, 10.248, 11.464], [2.64, 7.198, 10.198], [0.499, 5.861, 14.556], [8.529, 9.094, 16.923], [10.534, 0.757, 20.592], [8.787, 10.14, 20.305], [10.54, 0.994, 18.44], [7.035, 9.818, 22.116], [8.786, 7.417, 20.112], [8.782, 2.167, 20.105], [1.474, 7.493, 14.601], [9.003, 6.407, 16.39], [6.923, 7.035, 14.942], [5.284, 8.671, 21.694], [10.532, 6.21, 18.459], [8.899, 3.872, 16.374], [1.783, 8.673, 21.697], [1.783, 4.894, 20.307], [6.878, 9.928, 14.89], [5.284, 10.141, 20.302], [8.783, 3.418, 21.691], [3.623, 3.444, 17.625], [8.785, 4.892, 20.305], [3.575, 7.159, 15.331], [8.936, 7.522, 18.048], [3.535, 2.126, 22.061], [3.539, 7.377, 22.07], [6.878, 3.514, 17.734], [7.034, 6.006, 20.596], [3.46, 0.938, 18.331], [1.747, 2.39, 17.946], [10.619, 8.768, 18.218], [5.282, 4.893, 20.306], [7.031, 7.378, 22.064], [7.033, 2.126, 22.059], [3.451, 6.181, 18.46], [5.37, 1.065, 16.362], [5.28, 7.418, 20.11], [7.159, 4.107, 14.502], [5.282, 2.167, 20.105], [10.53, 2.124, 22.064], [1.783, 10.142, 20.304], [3.534, 0.757, 20.59], [1.781, 7.42, 20.115], [3.572, 8.693, 18.374], [8.778, 2.45, 17.925], [8.785, 8.67, 21.696], [3.455, 5.187, 16.212], [3.533, 9.819, 22.117], [1.78, 2.169, 20.107], [5.282, 3.418, 21.691], [10.536, 9.817, 22.12], [10.531, 7.375, 22.073], [1.845, 7.69, 18.07], [10.533, 6.008, 20.599], [10.537, 5.073, 16.561], [1.782, 3.42, 21.693], [7.036, 0.755, 20.589], [3.533, 6.008, 20.598], [10.392, 10.076, 16.673], [10.346, 8.819, 15.005], [1.622, 3.666, 15.987], [7.033, 1.015, 18.494], [7.232, 5.359, 15.974], [5.163, 7.262, 18.039], [5.34, 2.36, 17.996], [7.033, 4.566, 22.119], [7.092, 6.613, 18.43], [1.925, 9.153, 16.464], [10.292, 2.618, 14.288], [5.344, 5.656, 16.737], [10.533, 4.565, 22.121], [3.746, 10.0, 16.851], [3.532, 4.566, 22.121], [9.909, 9.34, 11.653], [3.245, 4.903, 12.858], [0.688, 2.367, 12.514], [5.302, 8.13, 14.924], [1.685, 6.36, 16.578], [7.108, 10.352, 16.867], [8.804, 1.175, 16.366], [4.302, 9.994, 14.768], [1.291, 1.243, 16.242], [10.642, 3.556, 18.121], [8.307, 8.467, 14.651], [8.431, 2.613, 14.859], [2.791, 6.78, 12.823], [5.54, 3.532, 13.68], [5.532, 8.884, 16.922], [2.14, 1.884, 13.798]]}, "notes_on_the_results": {"known_limit": "The melt's height was fixed by an assumed volume for each oxide, mostly near its crystal's, so the added thickness largely repeats that input, and says little about which volumes suit a glass. Also, the blank's own HfO₂ opens about two Si–O–Si bridges a cell, and leaves about four more oxygens on one Si, so a gain in bridges against the blank needn't mean that a layer makes any. "}, "run_times": ["melt and quench of 2 cells with the learned potential PET-MAD, 64 runs (160 atoms): 1,959 to 4,689 s each on 4 vCPUs (AMD EPYC, Intel Xeon).", "r²SCAN relaxation, 128 runs (160 atoms): 95 to 532 s each on 16 vCPUs (AMD EPYC, Intel Xeon).", "HSE06 single point, 4 runs (160 atoms): 400 to 609 s each on 16 vCPUs (AMD EPYC, Intel Xeon)."]}